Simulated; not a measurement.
{"formula": "C20H14N2O8", "space_group": "P-1", "property": "point defect", "of": {"defect": "C vacancy", "site": ["C", "2i", 0.0966, 0.9774, 0.4589]}, "method": {"name": "r²SCAN+rVV10 supercell at one k-point, searched from several starting structures in PBEsol, corrected for its size, and set against HSE06's band edges", "program": "VASP 6.6.1, with our DFT code for the band edges and the permittivity, and pydefect 0.10.1 for the correction"}, "notes": ["Only the nearest neighbours are listed, so longer bonds may be left out."], "caution": "Some of these results are doubtful; see the notes after them.", "values": {"host_band_gap_eV": 2.29, "stable_charges": [0], "further_charges_may_be_stable": true, "transition_levels": [], "formation_energy_with_fermi_level_at_valence_band_top_eV": {"0": 0.45}, "formation_energy_with_fermi_level_in_mid_gap_eV": 0.45, "growth_for_these_energies": {"chemical_potentials_from_elements_at_0_K_eV": {"C": 0.0}, "in_equilibrium_with": ["the phases into which the crystal would decompose, in its place", "elemental C", "solid H₂O from the Materials Project", "solid NH₄HCO₃ from the Materials Project", "solid CO₂ from the Materials Project"]}}, "structure": {"cell": {"a": 3.629, "b": 10.012, "c": 12.196, "alpha": 67.95, "beta": 83.53, "gamma": 84.18}, "sites": [["C", "2i", 0.034, 0.2123, 0.2861], ["C", "2i", 0.0462, 0.659, 0.321], ["C", "2i", 0.0966, 0.9774, 0.4589], ["C", "2i", 0.1134, 0.7295, 0.1888], ["C", "2i", 0.1142, 0.29, 0.1677], ["C", "2i", 0.1684, 0.0673, 0.3347], ["C", "2i", 0.2879, 0.5373, 0.3171], ["C", "2i", 0.3677, 0.6018, 0.1907], ["C", "2i", 0.3788, 0.0071, 0.2588], ["C", "2i", 0.4502, 0.0898, 0.1403], ["H", "2i", 0.015, 0.4016, 0.1253], ["H", "2i", 0.1345, 0.7344, 0.6615], ["H", "2i", 0.2092, 0.8664, 0.4832], ["H", "2i", 0.2754, 0.3869, 0.4774], ["H", "2i", 0.3796, 0.2961, 0.0092], ["H", "2i", 0.3846, 0.9501, 0.9219], ["H", "2i", 0.4926, 0.8962, 0.2929], ["O", "2i", 0.005, 0.8409, 0.1117], ["O", "2i", 0.1418, 0.3043, 0.6015], ["O", "2i", 0.4095, 0.4147, 0.3936], ["O", "2i", 0.4344, 0.4323, 0.8861], ["N", "2i", 0.3186, 0.2281, 0.0985]], "relaxed_in": "r²SCAN+rVV10", "starting_structure": "a measured one from the Crystallography Open Database"}, "ground_state": {"method": "r²SCAN+rVV10", "program": "our DFT code", "energy_above_hull_meV_per_atom": 295, "magnetic_order": "none"}, "notes_on_the_results": {"notes": ["Charges from +2 to −2 were calculated, in a supercell of 132 atoms whose images lie 10.9 Å apart. There, at one mean-value k-point, away from Γ, VASP relaxed nine defect structures with PBEsol, and then, with r²SCAN+rVV10, the best at each charge that the defect held. A relaxation stops, often at its first step in the second functional, once it is predicted to gain under 4 meV more in the first or 8 meV in the second, and that gain is counted. One that runs out of steps may have up to 50 meV left. The size correction (after Kumagai and Oba) uses a static permittivity of 3.3 to 8.5 by axis. Of two sites it is on the one that is lowest at a charge of 0, by 0.03 eV in PBEsol. Its other charges were started only there, and on another site its levels may differ. Of the ten sites that C has, only three were calculated.", "Aligned by the mean electrostatic potential, HSE06's valence-band top lies 0.76 eV below r²SCAN+rVV10's, and its conduction-band bottom 0.34 eV above r²SCAN+rVV10's, whose gap is 1.18 eV with the supercell's settings. Unless it is said below, a deep level stays put while those edges move, so its depth changes by that edge's shift.", "The defect seems to be neutral at every Fermi level, with no level in the gap.", "At a charge of 0, one H atom nearby moves 1.8 Å, into the empty site, and then has 1 C at 1.10 Å, while one other H atom moves 1.3 Å, and 3 atoms have between them formed 1 C–H bond of 1.10 Å and 1 C–C bond of 1.52 Å.", "By these energies the crystal can't form from H₂, N₂ and O₂ at 1000 K and 1 bar (−0.71 eV for H, −1.03 eV for N and −1.10 eV for O), so, of the growths that its competing phases allow, the one that needs the least of those gases is taken, whether or not it is the best. These energies put the crystal 295 meV per atom above its competing phases of other formulas, so it is taken as level with them, which narrows the chemical potentials' range or fixes them.", "It didn't settle on every site, so a lower one may have been missed.", "A separate search, for the crystal's doping limits, found this defect lower, with a formation energy at the valence-band top of −0.52 eV at a charge of +2 and −0.83 eV at +1, though perhaps on another site. So a stable charge or a level may be missing or wrong here.", "No growth is in equilibrium with so unstable a crystal. Its own atoms' chemical potentials are on average 0.30 eV higher than those that are used, and one element's may be many times that, which would shift the formation energies, but not the levels.", "The remaining notes are on the crystal's structure and ground state.", "Its volume ends 6% smaller than in the measured structure from which it began. The calculation leaves out thermal and zero-point expansion.", "In our tests on crystals of molecules, so narrow a gap in r²SCAN+rVV10 was typically 25 to 40% narrower than HSE06's, which may itself be too narrow."], "on_the_method": {"known_error": "This sort of defect wasn't checked systematically, but donors' levels deeper than 0.1 eV were 0.4 eV from measured ones on average, and anion vacancies' 0.6 eV; formation energies were 0.5 eV off for Schottky and Frenkel pairs, nearly all in halides, and a like calculation of neutral oxygen vacancies was 0.8 eV off."}}, "run_times": {"this_property": ["Our DFT code, r²SCAN single point, 2 runs (44 atoms): 5 s (32 k-points) and 15 s (108 k-points) on 16 vCPUs (AMD EPYC).", "Our DFT code, r²SCAN single point with band energies, 3 runs (44 atoms): from 5 s (48 k-points, bands at 4 k-points) to 20 s (32 k-points, bands at 106 k-points) on 16 vCPUs (AMD EPYC), summing to 37 s.", "Our DFT code, HSE06 single point with band energies (44 atoms, 48 k-points, bands at 2 k-points): 3.6 min on 32 vCPUs (Intel Xeon).", "Our DFT code, r²SCAN DFPT Γ-point phonons, permittivity and Born charges with their ground state (44 atoms, 60 k-points, further k-points of its own for the field's response): 96 s on 16 vCPUs (AMD EPYC).", "pydefect, finite-size charge corrections, 6 runs: 2 s each on 4 vCPUs, summing to 12 s.", "Its runs, timed or not, include those on the perfect crystal, and any on an element, but not those behind its hull of competing phases."]}}